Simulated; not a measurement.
{"formula": "RbBiIF3", "space_group": "C2/m", "property": "orbital make-up of the electronic states", "method": {"name": "r²SCAN, with Löwdin's projections of the states", "program": "our DFT code", "known_error": "In our tests on 61 crystals, our DFT code and VASP agreed within 0.05 eV on a centre and 1 point on a share nine times in ten, but another choice of orbitals often changes a share by 10 to 60% of itself, and typically moves a centre by 0.1 eV, or by 0.3 for an early metal's d and 0.7 for a metal's p."}, "notes": ["Our DFT code projects the states on free atoms' orbitals, made orthogonal by Löwdin's method, and our own script averages over energy, so counts and shares are approximate.", "A shell's centre is the mean energy of the middle 80% of its filled states, over all its element's atoms, and its marks are the means around their 10% and 90% points. Its count includes its share of the bonds, so a formally empty shell has one too.", "What a shell has below the lowest energy that is counted, as in the 2s bands of N, O and F, is left out, so its count can be short.", "Energies are from the valence-band top, and states are counted down to −12 eV, or −17 for Rb 4p and Bi 6s. A shell may have gaps between its marks, so its centre is a mean and needn't be a level. Weight in a distant band can pull a mark far out, and the centre too.", "The shares of the highest filled and the lowest empty state are means over any states that are degenerate with them. Those within 0.3 eV can differ, since a flatter band nearby can outweigh that state.", "The rest of the states lies in shells that aren't named, such as most elements' outer s, or in no orbital, as between the atoms. Most metals' empty p shells aren't projected on, so their neighbours' counts and shares take in part of that weight.", "These states are calculated without spin–orbit coupling, which would split Bi 6p, I 5p and Rb 4p.", "The remaining notes are on the crystal's structure and ground state.", "Without spin–orbit coupling, the gap in r²SCAN of a compound of Pb, Bi or Po can be far wider than the real one, as it is in PbTe and Bi₂Te₃.", "With spin–orbit coupling a gap in r²SCAN is usually too narrow, so it needn't be nearer the real one than the gap without."], "structure": {"cell": {"a": 15.435, "b": 4.255, "c": 9.779, "beta": 114.74}, "sites": [["Rb", "4i", 0.1674, 0, 0.1211], ["Bi", "4i", 0.4792, 0, 0.2819], ["I", "4i", 0.145, 0, 0.5655], ["F", "4i", 0.0295, 0, 0.8066], ["F", "4i", 0.3499, 0, 0.0874], ["F", "4i", 0.4297, 0, 0.8258]], "relaxed_in": "r²SCAN", "starting_structure": "a calculated one from the Alexandria database"}, "values": {"filled_shells": {"Rb 4p": {"electrons_per_atom": 6.0, "centre_eV": -9.17, "lower_mark_eV": -9.3, "upper_mark_eV": -9.1}, "Bi 6s": {"electrons_per_atom": 1.8, "centre_eV": -9.05, "lower_mark_eV": -10.9, "upper_mark_eV": -2.4}, "Bi 6p": {"electrons_per_atom": 1.3, "centre_eV": -4.54, "lower_mark_eV": -7.2, "upper_mark_eV": -1.6}, "I 5p": {"electrons_per_atom": 5.5, "centre_eV": -0.87, "lower_mark_eV": -2.0, "upper_mark_eV": -0.3}, "F 2p": {"electrons_per_atom": 5.6, "centre_eV": -4.0, "lower_mark_eV": -5.7, "upper_mark_eV": -3.1}}, "shares_within_0.3_eV_of_the_valence_band_top_percent": {"I 5p": 96, "F 2p": 1, "Bi 6p": 1, "Bi 6s": 1, "the rest": 1}, "shares_within_0.3_eV_of_the_conduction_band_bottom_percent": {"Bi 6p": 66, "F 2p": 11, "I 5p": 6, "Bi 6s": 1, "the rest": 15}, "shares_of_the_highest_filled_state_percent": {"I 5p": 99, "the rest": 1}, "shares_of_the_lowest_empty_state_percent": {"Bi 6p": 77, "F 2p": 12, "the rest": 12}}, "ground_state": {"method": "r²SCAN", "program": "our DFT code", "energy_above_hull_meV_per_atom": 25, "magnetic_order": "none"}, "notes_on_the_results": {"notes": ["The highest energy at which Rb 4p holds most of the states is −8.97 eV, and the next band begins 2.85 eV above that."]}, "run_times": {"this_property": ["Our DFT code, r²SCAN single point with density of states (12 atoms, 108 k-points, 1,372-point k-mesh for the density of states): 63 s on 16 vCPUs (Intel Xeon)."]}}